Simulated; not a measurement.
{"formula": "ZnNi3(P2O7)2", "space_group": "P2_1/c", "property": "magnetic ground state among collinear orders", "method": {"name": "r²SCAN+U (U = 2.4 eV on Ni)", "program": "dft", "known_error": "On oxides and halides with a U in our tests, it told rightly whether a magnet has a net moment or is an antiferromagnet in 158 of 184, missed measured ordered moments by 0.3 μB on average, and gave an order to 10 of 11 that really have none. Its competing phases and elements may have used any of our builds. Put on one zero, their energies agreed within 0.13 meV per atom in nine of ten, but about one magnetic run in fifty ended in another state."}, "notes": ["The moments are spins alone, and a site's is that within a sphere whose radius is about 0.4 of its atom's shortest bond.", "A label such as Ni1 counts that element's sites, in the structure's order.", "In our tests on oxides of divalent Mn or Ni, the gap in r²SCAN with a U was mostly too narrow, by up to 1.8 eV."], "caution": "Some of these results are doubtful; see the notes after them.", "values": {"magnetic_order": "antiferromagnetic", "kind_of_order_is_decided_in_this_method": true, "net_moment_μB_per_formula_unit": 0.0, "site_moments_μB": {"Ni1": [1.72, -1.72], "Ni2": [1.73, -1.73], "O4": [0.05, -0.05], "O6": [0.05, -0.05], "O7": [0.05, -0.05]}, "list_of_orders": [{"order": "the ground state's order (spins opposed in none of the Ni1–Ni2 pairs at 2.97 Å, all at 4.71 Å, none at 4.73 Å, all of the Ni2–Ni2 pairs at 5.11 Å and none at 5.14 Å)", "energy_meV_per_magnetic_atom": -2.2}, {"order": "spins opposed in none of the Ni1–Ni2 pairs at 2.97 Å, none at 4.71 Å, none at 4.73 Å, none of the Ni2–Ni2 pairs at 5.11 Å and all at 5.14 Å", "energy_meV_per_magnetic_atom": -1.8}, {"order": "spins opposed in none of the Ni1–Ni2 pairs at 2.97 Å, all at 4.71 Å, none at 4.73 Å, all of the Ni2–Ni2 pairs at 5.11 Å and all at 5.14 Å", "energy_meV_per_magnetic_atom": -1.2}, {"order": "parallel spins", "energy_meV_per_magnetic_atom": 0}, {"order": "spins opposed in all of the Ni1–Ni2 pairs at 2.97 Å, all at 4.71 Å, all at 4.73 Å, none of the Ni2–Ni2 pairs at 5.11 Å and none at 5.14 Å", "energy_meV_per_magnetic_atom": 0.2}]}, "structure": {"cell": {"a": 7.207, "b": 7.27, "c": 9.58, "beta": 113.9}, "sites": [["Zn", "2a", 0, 0, 0], ["Ni", "2b", 0.5, 0, 0], ["Ni", "4e", 0.32, 0.1281, 0.4789], ["P", "4e", 0.0869, 0.0962, 0.6961], ["P", "4e", 0.3629, 0.7031, 0.1844], ["O", "4e", 0.1229, 0.2422, 0.5955], ["O", "4e", 0.1271, 0.5553, 0.8264], ["O", "4e", 0.1584, 0.5956, 0.153], ["O", "4e", 0.2244, 0.1277, 0.8666], ["O", "4e", 0.2983, 0.6161, 0.5973], ["O", "4e", 0.4764, 0.5831, 0.1152], ["O", "4e", 0.4689, 0.7131, 0.3575]], "relaxed_in": "r²SCAN+U (U = 2.4 eV on Ni)", "starting_structure": "a calculated one from the Materials Project"}, "ground_state": {"method": "r²SCAN+U", "program": "dft", "energy_above_hull_meV_per_atom": 44}, "notes_on_the_results": {"notes": ["By their coarse meshes of k-points, the list's energies can be several meV off.", "Spins are parallel out to 3.08 Å, and opposed in all of the Ni1–Ni2 pairs at 4.71 Å and in none at 4.73 Å. The spins form alternating (001) layers, 4.4 Å apart.", "This is the lowest state found from 21 collinear starts. The list's distances and energies, per Ni, are from rougher runs with fewer k-points, on the structure relaxed from parallel spins. With the full k-points, and relaxed only where that promised a gain, this state lies 2.2 meV per Ni below parallel spins. Relaxing this order promised next to no gain, so its structure is the one to which the parallel start relaxed. The list leaves out further states, from −0.5 up."]}}